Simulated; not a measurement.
{"formula": "MnCuAu4", "space_group": "P4/mmm", "property": "altermagnetism and spin splitting", "method": {"name": "r²SCAN", "program": "dft", "known_error": "Its classing of a given order agreed with a second analysis for all 137 antiferromagnets in our tests, so it is as sure as the calculated order and structure."}, "notes": ["The values leave out spin–orbit coupling.", "The remaining notes are on the crystal's structure and ground state.", "r²SCAN can give a metal moments that are too large, or that the real one lacks, and can choose the wrong order."], "structure": {"cell": {"a": 3.296, "c": 8.963}, "sites": [["Mn", "1a", 0, 0, 0], ["Cu", "1d", 0.5, 0.5, 0.5], ["Au", "2g", 0, 0, 0.3458], ["Au", "2h", 0.5, 0.5, 0.1622]], "relaxed_in": "r²SCAN", "starting_structure": "a calculated one from the Open Quantum Materials Database"}, "values": {"is_altermagnet": false, "largest_spin_moment_within_a_sphere_μB": 4.17}, "ground_state": {"method": "r²SCAN", "program": "dft", "energy_above_hull_meV_per_atom": 29, "magnetic_order": "antiferromagnetic"}, "notes_on_the_results": {"notes": ["In the calculated order, spins are parallel out to 7.37 Å, and opposed in all of the Mn–Mn pairs at 8.96 Å and in none at 9.32 Å. The real crystal's pattern can be another.", "It isn't an altermagnet, since a translation takes one spin's atoms to the other's, which makes the two spins' bands the same at every k-point. None of the orders that were searched is one."]}}